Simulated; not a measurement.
{"formula": "Na3SmBr6", "space_group": "R-3", "property": "point defect", "of": {"defect": "interstitial H"}, "method": {"name": "HSE06 supercell at one k-point, with the atoms held where r²SCAN+rVV10 left them after a search in PBEsol, and corrected for its size", "program": "VASP 6.6.1, with our DFT code for the band gap and the permittivities, and pydefect 0.10.1 for the correction", "known_error": "Hydrogen's levels were 0.09 eV from measured ones on average in eight semiconductors, though in wide gaps it came out deep where a shallow state is also seen."}, "notes": ["Charges from +1 to −1 were calculated, in a supercell of 50 atoms whose images lie 10.8 Å apart. There, at one mean-value k-point, away from Γ, VASP relaxed ten defect structures with PBEsol, and then, with r²SCAN+rVV10, the best at each charge that the defect held. A relaxation stops, often at its first step in the second functional, once it is predicted to gain under 4 meV more in the first or 8 meV in the second, and that gain is counted. One that runs out of steps may have up to 50 meV left. The size correction (after Kumagai and Oba) uses a static permittivity of 5.7 to 7.9 by axis.", "Only its likeliest places were calculated, so a lower one may have been missed. Only the nearest neighbours are listed, so longer bonds may be left out.", "The remaining notes are on the crystal's structure and ground state.", "Sm is calculated as trivalent, with its 4f electrons held in the core, so their moment and levels are left out. Its PAW file is pslibrary's, regenerated with an added f projector that was set by agreement with VASP.", "Sm's empty 4f level may really lie below the conduction band, and narrow the gap.", "The gap in r²SCAN+rVV10 is usually too narrow, unless a real 4f level lies inside it."], "caution": "Some of these results are doubtful; see the notes after them.", "values": {"host_band_gap_eV": 5.59, "stable_charges": [1, -1], "transition_levels": [{"charges": "+1/-1", "above_valence_band_eV": 3.3, "below_conduction_band_eV": 2.29}]}, "structure": {"cell": {"a": 7.297, "c": 20.157}, "sites": [["Na", "3a", 0, 0, 0], ["Na", "6c", 0, 0, 0.3116], ["Sm", "3b", 0, 0, 0.5], ["Br", "18f", 0.0137, 0.3646, 0.252]], "relaxed_in": "r²SCAN+rVV10", "starting_structure": "a calculated one from the Open Quantum Materials Database"}, "ground_state": {"method": "r²SCAN+rVV10", "program": "our DFT code", "energy_above_hull_meV_per_atom": 38, "magnetic_order_without_4f_moments": "none"}, "notes_on_the_results": {"notes": ["VASP then ran HSE06 on three of the defect's structures and on the perfect cell, with the atoms held. Those are the states that were stable in r²SCAN or might become so, and the hybrid hasn't tested any other charge. The valence-band top is the perfect cell's highest level, moved by r²SCAN's step from its k-point to the true top, and the gap of 5.6 eV is HSE06's by our DFT code. The 4f electrons of Sm are held in the core, so any band edge, level or trapping that they would bring is left out.", "As the Fermi level rises through the gap, the defect's charge goes from +1 to −1. (+1/−1) lies 3.30 eV above the valence-band top and 2.29 eV below the conduction-band bottom. It takes more than one electron at once (negative U), and there the charge 0 lies 0.45 eV higher.", "Counting from the valence-band top, the study from r²SCAN+rVV10's energies, in the same gap, has (+1/−1) at 3.22 eV.", "At a charge of +1, it has 2 Br at 1.66 to 1.78 Å. At a charge of −1, it has 1 Sm at 2.05 Å and 1 Na at 2.16 Å, and one Na atom has moved 0.9 Å towards it.", "HSE06 often makes so wide a gap too narrow, by a few tenths of an eV or, in the widest, by over 2 eV, so levels may lie further from one edge or both than is given, and one just inside the true gap may be missed.", "The remaining notes are on the crystal's structure and ground state.", "Another structure of this formula, one built by analogy with a form of Na₃GdBr₆, in space group R3, lies 13 meV per atom below the crystal."]}, "run_times": {"this_property": ["Our DFT code, r²SCAN single point, 2 runs (10 atoms): 8 s (50 k-points) and 13 s (5×5×5 k-mesh) on 4 vCPUs (Intel Xeon).", "Our DFT code, r²SCAN single point with band energies, 4 runs (10 atoms): from 11 s (50 k-points, bands at 19 k-points) to 15 s (50 k-points, bands at 47 k-points) on 4 vCPUs (Intel Xeon), summing to 52 s.", "Our DFT code, HSE06 single point with band energies (10 atoms, 16 k-points, bands at 4 k-points): 45 s on 16 vCPUs (Intel Xeon).", "Our DFT code, r²SCAN DFPT Γ-point phonons, permittivity and Born charges with their ground state (10 atoms, 50 k-points, 72-point k-mesh for the field's response in a reduced basis, 256-point k-mesh for the sum of the electric susceptibility): 3.4 min on 16 vCPUs (Intel Xeon).", "pydefect, finite-size charge corrections, 12 runs: 2 to 3 s each on 4 vCPUs, summing to 29 s.", "Its runs, timed or not, include those on the perfect crystal, and the semilocal search for the defect's structures."]}}